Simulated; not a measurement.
{"formula": "CdC2H3PO3·H2O", "space_group": "Pmn2_1", "property": "Seebeck coefficient against doping and temperature", "of": {"carriers": "electrons"}, "method": {"name": "Boltzmann equation at a constant relaxation time, on r²SCAN's bands with spin–orbit coupling and without rVV10", "program": "The DFT code and BoltzTraP2 26.3.1", "known_error": "In our only tests with gaps over 1 eV in r²SCAN, on three oxides and TiCoSb, whose gaps reach 2.2 eV, it fell short of all 14 measured coefficients, typically by a third. Our checks add no k-points between the lines that a note describes, so a value can occasionally be off by several times what they show, above all where many bands cross near an edge, as in a supercell."}, "notes": ["Each mass is that of one parabolic band with as many electrons and the same conductivity or Seebeck coefficient.", "While one sign of carrier conducts, the coefficient depends on how the relaxation time changes with energy, and not on its length. The second set of values has scattering in proportion to the density of states, which in doped crystals missed measurements by more, nearly always falling short, and sometimes had the wrong sign.", "Doping only moves the Fermi level in the static crystal's bands, which is crude at 10²¹ per cm³. Phonon drag and polarons are left out, and whether the crystal can be so doped or so heated isn't calculated.", "The remaining notes are on the crystal's structure and ground state.", "The gap in r²SCAN+rVV10 is typically 20 to 30% too narrow, by our tests."], "caution": "Some of these results are doubtful; see the notes after them.", "structure": {"cell": {"a": 5.8, "b": 8.842, "c": 5.05}, "sites": [["Cd", "2a", 0, 0.039, 0], ["H", "2a", 0, 0.407, 0.2966], ["H", "2a", 0, 0.5965, 0.1406], ["H", "2a", 0, 0.5283, 0.7352], ["H", "4b", 0.1333, 0.2013, 0.5482], ["C", "2a", 0, 0.5289, 0.3195], ["C", "2a", 0, 0.5958, 0.5556], ["P", "2a", 0, 0.7972, 0.5768], ["O", "2a", 0, 0.2094, 0.6662], ["O", "2a", 0, 0.8567, 0.2966], ["O", "4b", 0.2129, 0.8517, 0.7371]], "relaxed_in": "r²SCAN+rVV10", "starting_structure": "a measured one from the Crystallography Open Database"}, "values": {"net_doping_per_cm3": [1e+18, 1e+19, 1e+20, 1e+21], "seebeck_coefficient_microvolt_per_K": {"300 K": [-661, -463, -269, -88], "600 K": [-733, -534, -337, -145], "900 K": [-773, -575, -377, -182]}, "seebeck_coefficient_with_scattering_by_density_of_states_microvolt_per_K": {"300 K": [-594, -398, -218, -77], "600 K": [-700, -502, -307, -125], "900 K": [-746, -548, -351, -160]}, "seebeck_coefficient_by_axis_microvolt_per_K": {"a": {"300 K": [-664, -466, -270, -86], "600 K": [-730, -532, -334, -141], "900 K": [-768, -570, -371, -176]}, "b": {"300 K": [-552, -355, -162, -19], "600 K": [-651, -453, -258, -115], "900 K": [-740, -542, -348, -195]}, "c": {"300 K": [-659, -461, -268, -91], "600 K": [-737, -539, -341, -152], "900 K": [-781, -583, -385, -192]}}, "conductivity_over_relaxation_time_1e18_per_ohm_m_s": {"300 K": [0.015, 0.15, 1.4, 13], "600 K": [0.013, 0.13, 1.3, 13], "900 K": [0.013, 0.13, 1.3, 12]}, "conductivity_over_relaxation_time_by_axis_1e18_per_ohm_m_s": {"a": {"300 K": [0.027, 0.27, 2.6, 24], "600 K": [0.024, 0.24, 2.4, 23], "900 K": [0.022, 0.22, 2.2, 21]}, "b": {"300 K": [0.00029, 0.0029, 0.023, 0.063], "600 K": [0.00012, 0.0012, 0.011, 0.062], "900 K": [8.5e-05, 0.00085, 0.0082, 0.065]}, "c": {"300 K": [0.017, 0.17, 1.7, 16], "600 K": [0.016, 0.16, 1.6, 15], "900 K": [0.015, 0.15, 1.5, 15]}}, "fermi_level_above_the_conduction_band_bottom_eV": {"300 K": [-0.13, -0.07, -0.01, 0.09], "600 K": [-0.32, -0.2, -0.08, 0.08], "900 K": [-0.52, -0.34, -0.16, 0.05]}, "conductivity_mass_in_electron_masses": {"300 K": [1.9, 1.9, 2.0, 2.1], "600 K": [2.1, 2.1, 2.1, 2.2], "900 K": [2.2, 2.2, 2.2, 2.3]}, "seebeck_mass_in_electron_masses": {"300 K": [3.7, 3.7, 3.7, 3.1], "600 K": [3.2, 3.2, 3.2, 2.9], "900 K": [2.9, 2.9, 2.9, 2.7]}, "highest_power_factor_over_relaxation_time_1e10_W_per_m_K2_s": {"300 K": 14, "600 K": 27, "900 K": 40}, "doping_at_that_power_factor_per_cm3": {"300 K": 4e+20, "600 K": 8e+20, "900 K": 1e+21}, "seebeck_coefficient_at_that_power_factor_microvolt_per_K": {"300 K": -163, "600 K": -166, "900 K": -182}, "gap_of_these_bands_eV": 4.57}, "ground_state": {"method": "r²SCAN+rVV10", "program": "dft", "energy_above_hull_meV_per_atom": 140, "magnetic_order": "none"}, "notes_on_the_results": {"notes": ["The bands have a gap of 4.57 eV, against a gap of 4.57 eV without spin–orbit coupling.", "Within 0.3 eV of their bottom, the conduction bands have minima at Γ (one valley) and at Γ (one valley, 0.02 eV higher).", "The sums count the calculated bands' states within 1.2 eV of the band edges, with BoltzTraP2's limit on the Fermi function's argument (fd._FD_XMAX) set to 60. For the second set, our script finds the mean squared velocity at each energy in bins of 0.005 meV, on up to eight randomly shifted k-meshes.", "BoltzTraP2 interpolated the bands from 288 k-points that symmetry leaves distinct, and misses further points near the edges by about 1 meV. The crystal's lattice planes lie up to 8.8 Å apart, so each k-point near a band edge was put on a line of 12 across the zone, at right angles to those planes. As a check, the sums were repeated with lines of half as many, and with a Fourier series that is smoother from one line to the next, each time with other random shifts. That changes the given tables of Seebeck coefficients and conductivities by 3% or less, with a coefficient's size taken as at least 86 μV/K and at most 500.", "The values without an axis are for grains of all orientations side by side. It can conduct under 5% as well along b as it does at best, so the coefficient there is of little use.", "The highest power factor is sought among the dopings of 10¹⁷ to 10²¹ per cm³ that give the coefficient the carriers' own sign, and leave the Fermi level within 0.5 eV of the gap. At 900 K it is still rising at one of those limits.", "The remaining notes are on the crystal's structure and ground state.", "The crystal's relaxation moved far from the starting structure.", "Its volume ends 10% smaller and its cell's b ends 10% shorter than in the measured structure from which it began. The calculation leaves out thermal and zero-point expansion."]}, "run_times": {"this_property": ["r²SCAN single point (26 atoms, 36 k-points): 15 s on 4 vCPUs (AMD EPYC).", "r²SCAN single point (26 atoms, 150 k-points): 11 s on 16 vCPUs (AMD EPYC).", "r²SCAN single point with band energies (26 atoms, 36 k-points, bands at 49 k-points): 10 s on 16 vCPUs (AMD EPYC).", "r²SCAN single point with band energies (26 atoms, 36 k-points, bands at 8 k-points): 15 s on 4 vCPUs (AMD EPYC).", "r²SCAN+SOC single point with band energies, 3 runs (26 atoms, 36 k-points): from 27 s (bands at 36 k-points) to 44 s (bands at 70 k-points) on 16 vCPUs (AMD EPYC), summing to 1.7 min.", "r²SCAN+SOC single point with band energies (26 atoms, 36 k-points, bands at 159 k-points): 2.6 min on 16 vCPUs (Intel Xeon).", "BoltzTraP2, band interpolation and Boltzmann transport, 3 runs (26 atoms, 22 bands): from 40 s to 45 s (both of those: 288 irreducible k-points) on 4 vCPUs (AMD EPYC), summing to 2.1 min.", "BoltzTraP2, band interpolation and search for valleys (26 atoms, 22 bands, 135 irreducible k-points): 2 s on 4 vCPUs (Intel Xeon).", "Together these used 86 vCPU-minutes."]}}